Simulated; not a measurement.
{"formula": "Na2SiO3", "space_group": "Cmc2_1", "property": "infrared spectrum", "method": {"name": "r²SCAN, from the harmonic vibrations at Γ and the Born charges", "program": "dft", "known_error": "In our tests of r²SCAN on 200 measured infrared and Raman lines of 41 crystals, half of the frequencies were within 1.6% and nine in ten within 7%, soft ones worst, but no intensity was compared with a measurement."}, "notes": ["By symmetry, the optical modes are 8A2, seen in Raman spectra alone; and 9A1 + 7B1 + 9B2, seen in both Raman and infrared spectra.", "Only a few kinds of bond are examined in naming a mode's motion, so it may also stretch others.", "The lines are at their harmonic, transverse frequencies. Stability away from Γ wasn't calculated. Intensities are areas, averaged over directions and for a mole of the formula as it's written. A relative one has the largest as 100, and is null where symmetry forbids the line. Brackets give the direction of the field that is absorbed. Only the main shares of the kinetic energy are given.", "The remaining notes are on the crystal's structure and ground state.", "The gap in r²SCAN is typically 20 to 30% too narrow, by our tests."], "structure": {"cell": {"a": 10.514, "b": 6.064, "c": 4.795}, "sites": [["Na", "8b", 0.1654, 0.1616, 0], ["Si", "4a", 0, 0.3418, 0.4611], ["O", "4a", 0, 0.4138, 0.1223], ["O", "8b", 0.1299, 0.2116, 0.5179]], "relaxed_in": "r²SCAN", "starting_structure": "a measured one from the Crystallography Open Database"}, "values": {"infrared_active_lines": 25, "strongest_line_cm-1": 1022, "its_intensity_km_per_mol": 602, "total_intensity_km_per_mol": 2718, "highest_polar_longitudinal_frequency_cm-1": 1107, "lines": [{"frequency_cm-1": 141, "symmetry": "A2", "relative_intensity": null, "raman_active": true, "kinetic_energy": "Na 52%, O 43%"}, {"frequency_cm-1": 170, "symmetry": "A1 (∥ c)", "relative_intensity": 0, "raman_active": true, "kinetic_energy": "Na 61%, O 29%"}, {"frequency_cm-1": 184, "symmetry": "B1 (∥ a)", "relative_intensity": 0, "raman_active": true, "kinetic_energy": "Na 95%"}, {"frequency_cm-1": 188, "symmetry": "A2", "relative_intensity": null, "raman_active": true, "kinetic_energy": "Na 56%, O 44%"}, {"frequency_cm-1": 201, "symmetry": "B1 (∥ a)", "relative_intensity": 1, "raman_active": true, "kinetic_energy": "O 72%, Na 24%"}, {"frequency_cm-1": 201, "symmetry": "B2 (∥ b)", "relative_intensity": 0, "raman_active": true, "kinetic_energy": "Na 94%"}, {"frequency_cm-1": 203, "symmetry": "A2", "relative_intensity": null, "raman_active": true, "kinetic_energy": "Na 91%"}, {"frequency_cm-1": 204, "symmetry": "A1 (∥ c)", "relative_intensity": 24, "raman_active": true, "kinetic_energy": "Na 64%, O 25%"}, {"frequency_cm-1": 219, "symmetry": "A2", "relative_intensity": null, "raman_active": true, "kinetic_energy": "O 48%, Na 43%"}, {"frequency_cm-1": 233, "symmetry": "B2 (∥ b)", "relative_intensity": 4, "raman_active": true, "kinetic_energy": "Na 88%"}, {"frequency_cm-1": 243, "symmetry": "A1 (∥ c)", "relative_intensity": 0, "raman_active": true, "kinetic_energy": "Na 87%"}, {"frequency_cm-1": 244, "symmetry": "A2", "relative_intensity": null, "raman_active": true, "kinetic_energy": "Na 52%, O 42%"}, {"frequency_cm-1": 245, "symmetry": "B2 (∥ b)", "relative_intensity": 17, "raman_active": true, "kinetic_energy": "Na 71%, O 17%"}, {"frequency_cm-1": 251, "symmetry": "B1 (∥ a)", "relative_intensity": 0, "raman_active": true, "kinetic_energy": "Na 90%"}, {"frequency_cm-1": 269, "symmetry": "B1 (∥ a)", "relative_intensity": 25, "raman_active": true, "kinetic_energy": "Na 48%, O 46%"}, {"frequency_cm-1": 273, "symmetry": "A1 (∥ c)", "relative_intensity": 3, "raman_active": true, "kinetic_energy": "Na 49%, O 45%"}, {"frequency_cm-1": 302, "symmetry": "B1 (∥ a)", "relative_intensity": 2, "raman_active": true, "kinetic_energy": "O 94%"}, {"frequency_cm-1": 302, "symmetry": "B2 (∥ b)", "relative_intensity": 0, "raman_active": true, "kinetic_energy": "O 85%"}, {"frequency_cm-1": 388, "symmetry": "A2", "relative_intensity": null, "raman_active": true, "kinetic_energy": "O 89%"}, {"frequency_cm-1": 393, "symmetry": "A1 (∥ c)", "relative_intensity": 12, "raman_active": true, "kinetic_energy": "O 84%"}, {"frequency_cm-1": 411, "symmetry": "A2", "relative_intensity": null, "raman_active": true, "kinetic_energy": "O 72%, Si 25%"}, {"frequency_cm-1": 415, "symmetry": "B2 (∥ b)", "relative_intensity": 15, "raman_active": true, "kinetic_energy": "O 86%"}, {"frequency_cm-1": 498, "symmetry": "A1 (∥ c)", "relative_intensity": 35, "raman_active": true, "kinetic_energy": "O 62%, Si 38%"}, {"frequency_cm-1": 522, "symmetry": "B1 (∥ a)", "relative_intensity": 7, "raman_active": true, "kinetic_energy": "O 81%, Si 19%"}, {"frequency_cm-1": 537, "symmetry": "B2 (∥ b)", "relative_intensity": 7, "raman_active": true, "kinetic_energy": "O 66%, Si 34%"}, {"frequency_cm-1": 582, "symmetry": "A1 (∥ c)", "relative_intensity": 11, "raman_active": true, "kinetic_energy": "O 56%, Si 44%"}, {"frequency_cm-1": 715, "symmetry": "B2 (∥ b)", "relative_intensity": 10, "raman_active": true, "kinetic_energy": "Si 68%, O 32%", "motion": "stretches Si–O"}, {"frequency_cm-1": 874, "symmetry": "A1 (∥ c)", "relative_intensity": 78, "raman_active": true, "kinetic_energy": "O 82%, Si 18%", "motion": "stretches Si–O"}, {"frequency_cm-1": 894, "symmetry": "B2 (∥ b)", "relative_intensity": 36, "raman_active": true, "kinetic_energy": "O 84%, Si 16%", "motion": "stretches Si–O"}, {"frequency_cm-1": 955, "symmetry": "B2 (∥ b)", "relative_intensity": 58, "raman_active": true, "kinetic_energy": "O 80%, Si 20%", "motion": "stretches Si–O"}, {"frequency_cm-1": 970, "symmetry": "A1 (∥ c)", "relative_intensity": 3, "raman_active": true, "kinetic_energy": "O 68%, Si 32%", "motion": "stretches Si–O"}, {"frequency_cm-1": 1021, "symmetry": "A2", "relative_intensity": null, "raman_active": true, "kinetic_energy": "O 54%, Si 46%", "motion": "stretches Si–O"}, {"frequency_cm-1": 1022, "symmetry": "B1 (∥ a)", "relative_intensity": 100, "raman_active": true, "kinetic_energy": "O 53%, Si 47%", "motion": "stretches Si–O"}]}, "ground_state": {"method": "r²SCAN", "program": "dft", "energy_above_hull_meV_per_atom": 0, "magnetic_order": "none"}, "notes_on_the_results": {"notes": ["The Born charges, as means over directions and each element's atoms, are 1.03 for Na, 2.83 for Si and −1.63 for O. A line's dipole needn't follow from the mean Born charges, since their principal values run from −2.80 to −1.04 for O."]}, "run_times": {"this_property": ["r²SCAN DFPT Γ-point phonons, permittivity and Born charges with their ground state (12 atoms, 72 k-points, further k-points of its own for the field's response): 60 s on 4 vCPUs (AMD EPYC)."]}}